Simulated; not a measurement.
{"material": "amorphous Ta₆₇Si₃₃ oxide", "nominal_atomic_percent": {"O": 70.01, "Si": 9.9, "Ta": 20.09}, "how_its_cells_were_made": "The learned potential PET-MAD-S 1.6 cooled 6 melts of about 100 atoms (starting temperature 4200 to 4500 K) at 92 to 99 K/ps, with its pressure corrected to DFT's, to 45% of their starting temperature, and then to 300 K in a few ps. VASP, in r²SCAN+rVV10 without spin, then relaxed each glass's atoms and volume at 0 K. Springs kept the hot anions from pairing. So fast a quench leaves more disorder than a real glass has, and the composition may really crystallise or unmix.", "cell": "Number 3 of 6. One cell's values scatter about the glass's.", "atoms_in_the_cell": {"O": 70, "Si": 10, "Ta": 20}, "structure": {"method": "A learned potential's quench, last relaxed in r²SCAN+rVV10 by our DFT code.", "cubic_cell_side_angstrom": 11.328, "positions_angstrom": {"O": [[7.05, 10.32, 4.22], [6.96, 7.62, 9.6], [0.35, 0.52, 8.99], [6.12, 3.52, 11.16], [5.02, 9.2, 8.71], [2.57, 7.19, 4.78], [5.32, 0.77, 10.69], [9.91, 1.05, 1.84], [2.13, 10.52, 10.52], [5.9, 1.8, 3.46], [7.38, 10.26, 9.63], [1.23, 0.21, 1.44], [8.28, 9.69, 0.55], [0.73, 5.08, 11.21], [7.37, 8.07, 2.74], [4.34, 5.67, 5.65], [4.93, 7.26, 2.54], [6.6, 6.0, 0.73], [3.31, 3.99, 10.67], [4.61, 10.89, 5.8], [1.65, 11.27, 5.55], [0.12, 6.83, 1.7], [9.94, 8.78, 2.36], [2.6, 5.56, 2.47], [7.45, 0.16, 2.01], [1.23, 3.8, 8.66], [4.74, 10.09, 3.02], [8.0, 1.35, 11.29], [0.75, 1.92, 3.64], [0.61, 5.07, 3.87], [5.7, 9.74, 0.65], [5.27, 8.38, 6.11], [0.27, 9.21, 0.44], [8.13, 2.87, 2.27], [2.64, 11.18, 8.02], [1.65, 3.28, 1.45], [4.15, 7.81, 11.16], [9.16, 1.61, 5.27], [9.22, 4.07, 4.44], [9.16, 7.51, 8.51], [5.99, 3.66, 6.01], [0.43, 9.81, 7.43], [2.61, 9.3, 1.53], [2.25, 2.44, 6.52], [9.01, 4.95, 7.16], [9.98, 9.86, 9.41], [5.79, 0.5, 8.01], [6.72, 5.85, 4.56], [5.4, 5.6, 9.77], [8.08, 2.56, 7.54], [2.64, 1.71, 9.96], [3.7, 6.94, 8.19], [2.69, 9.03, 6.58], [0.16, 2.22, 11.11], [9.62, 7.62, 11.24], [3.12, 3.48, 4.17], [5.24, 2.88, 8.71], [4.19, 2.31, 1.2], [3.6, 1.07, 3.8], [10.55, 3.8, 2.08], [6.5, 6.03, 7.17], [5.47, 4.51, 2.7], [1.77, 4.98, 6.29], [6.75, 0.95, 5.73], [9.4, 10.37, 4.2], [9.66, 11.27, 7.17], [7.5, 9.86, 6.82], [8.43, 5.47, 2.46], [11.14, 3.18, 6.57], [7.92, 5.02, 9.88]], "Si": [[9.1, 4.07, 2.81], [1.94, 0.35, 9.4], [8.38, 1.46, 1.54], [6.53, 5.03, 10.78], [1.55, 10.14, 0.65], [5.91, 5.28, 5.83], [1.31, 3.66, 7.06], [10.64, 8.08, 1.09], [1.85, 10.34, 6.87], [10.72, 10.73, 8.26]], "Ta": [[8.05, 6.05, 8.3], [8.49, 11.16, 5.62], [6.84, 11.1, 11.19], [0.87, 5.11, 1.89], [6.31, 2.2, 7.26], [4.42, 8.79, 1.61], [4.54, 2.94, 2.87], [2.12, 1.6, 4.8], [6.63, 6.21, 2.65], [4.6, 2.56, 10.52], [0.31, 1.84, 1.64], [5.72, 10.11, 7.23], [2.36, 5.36, 4.44], [8.3, 9.66, 2.64], [3.71, 7.49, 6.35], [4.94, 7.45, 9.56], [8.62, 8.73, 10.03], [1.48, 3.53, 10.53], [5.44, 0.05, 4.18], [9.36, 3.28, 6.12]]}}, "density": {"method": "The volume that VASP's r²SCAN+rVV10 gave after the learned potential's quench.", "known_error": "It was 4% from the measured density (root mean square) in 45 oxide glasses and dense films.", "g_per_cm3": 5.73}, "thermal_conductivity": {"method": "Calculated by the harmonic theory of Allen and Feldman, in r²SCAN+rVV10 without spin, by our plane-wave PAW DFT code. That relaxed the cell's atoms again at its volume, to 0.003 eV/Å, and found its force constants by perturbation theory, at 500 eV and Γ. They were interpolated to 4×4×4 wavevectors, with the long-ranged forces of the Born charges. A mode's diffusivity sums its couplings to the others by the heat flux, and we gave that sum's delta function a Gaussian's standard deviation of 1.2 meV, which is four spacings of the lower half of the modes. The modes have Bose–Einstein statistics, and the structure is frozen at every temperature. Anharmonicity, the long free paths of sound waves, any electrons' heat and a film's interfaces are left out.", "known_error": "It usually reads low, and it failed its check on films. For about 55 bulk oxide glasses at room temperature, it gave a median 0.8 of the measured value, and 0.65 to 1.1 for eight in ten. About a quarter of those were measured as diffusivities, which we multiplied by our own heat capacities. For 19 oxide and nitride films the median was 0.8 too, but that range was 0.5 to 1.6, and it predicted the changes between one laboratory's films no better than assuming none. In–Zn and In–Ga–Zn oxides read 0.45 to 0.75, and no oxide of Hf or Zr could be checked. Other temperatures are nearly unchecked, and the cold values can be much lower still, as Si₃N₄'s was at 100 K.", "at_300_k_w_per_m_k": 0.59, "along_x_y_and_z_at_300_k_w_per_m_k": [0.526, 0.609, 0.635], "by_temperature_w_per_m_k": {"100 K": 0.313, "150 K": 0.417, "200 K": 0.491, "250 K": 0.547, "300 K": 0.59, "400 K": 0.651, "500 K": 0.689, "600 K": 0.714}}, "dielectric_response": {"method": "Perturbation theory in r²SCAN+rVV10 by our DFT code, on a shifted 2×2×2 mesh, with the ions' part from the harmonic modes at Γ. One soft mode can dominate that part in a cell.", "known_error": "These weren't themselves checked against measurements. In 356 oxide cells both constants were a median 2% above those of a method in VASP, whose static constant erred by about 25% against measured oxides. That one was 1.6 to 1.8 times too high for five of nine films with much La or Zr, and only 0.4 to 0.6 of the four highest measured constants, those of Nb₂O₅, SrTa₂O₆, LaLuO₃ and a bismuth borate.", "electronic_dielectric_constant": 3.41, "static_dielectric_constant": 11.0, "mean_born_charges_e": {"O": -2.18, "Si": 3.95, "Ta": 5.64}}, "run_times": ["r²SCAN+rVV10 relaxation, perturbation theory with a field and Allen–Feldman sums in our DFT code (100 atoms): 503 s on 16 vCPUs (AMD EPYC)."]}